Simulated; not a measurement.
{"formula": "LaSbS3", "space_group": "Pnma", "property": "orbital make-up of the electronic states", "method": {"name": "r²SCAN, with Löwdin's projections of the states", "program": "our DFT code", "known_error": "In our tests on 61 crystals, our DFT code and VASP agreed within 0.05 eV on a centre and 1 point on a share nine times in ten, but another choice of orbitals often changes a share by 10 to 60% of itself, and typically moves a centre by 0.1 eV, or by 0.3 for an early metal's d and 0.7 for a metal's p."}, "notes": ["Our DFT code projects the states on free atoms' orbitals, made orthogonal by Löwdin's method, and our own script averages over energy, so counts and shares are approximate.", "A shell's centre is the mean energy of the middle 80% of its filled states, over all its element's atoms, and its marks are the means around their 10% and 90% points. Its count includes its share of the bonds, so a formally empty shell has one too.", "Energies are from the valence-band top, and states are counted down to −12 eV, or −17 for La 5d, Sb 5s, Sb 5p and S 3p. A shell may have gaps between its marks, so its centre is a mean and needn't be a level. Weight in a distant band can pull a mark far out, and the centre too.", "The shares of the highest filled and the lowest empty state are means over any states that are degenerate with them. Those within 0.3 eV can differ, since a flatter band nearby can outweigh that state.", "The rest of the states lies in shells that aren't named, such as most elements' outer s, or in no orbital, as between the atoms. Most metals' empty p shells aren't projected on, so their neighbours' counts and shares take in part of that weight.", "The d shell of La is wide enough to take in part of the neighbours' states, so its weight in the filled states can be too high.", "The f shell of La is empty in the free atom, so its count is mixed in from other states, and its weight in the filled states depends much on the projection.", "r²SCAN puts the empty f levels of La too low, so their share of the lowest empty states can be too high.", "These states are calculated without spin–orbit coupling, which would split Sb 5p.", "The remaining notes are on the crystal's structure and ground state.", "The gap in r²SCAN is typically 20 to 30% too narrow, by our tests."], "values": {"filled_shells": {"La 5d": {"electrons_per_atom": 1.7, "centre_eV": null, "lower_mark_eV": null, "upper_mark_eV": -1.2}, "La 4f": {"electrons_per_atom": 0.2, "centre_eV": -1.72, "lower_mark_eV": -4.1, "upper_mark_eV": -0.4}, "Sb 5s": {"electrons_per_atom": 1.8, "centre_eV": -8.2, "lower_mark_eV": -13.5, "upper_mark_eV": -1.1}, "Sb 5p": {"electrons_per_atom": 2.4, "centre_eV": null, "lower_mark_eV": null, "upper_mark_eV": -1.3}, "S 3p": {"electrons_per_atom": 4.7, "centre_eV": -2.48, "lower_mark_eV": -5.2, "upper_mark_eV": -0.8}}, "shares_within_0.3_eV_of_the_valence_band_top_percent": {"S 3p": 70, "Sb 5s": 11, "Sb 5p": 9, "La 5d": 5, "La 4f": 3, "the rest": 3}, "shares_within_0.3_eV_of_the_conduction_band_bottom_percent": {"Sb 5p": 54, "S 3p": 14, "La 5d": 14, "La 4f": 3, "Sb 5s": 1, "the rest": 14}, "shares_of_the_highest_filled_state_percent": {"S 3p": 74, "Sb 5s": 11, "Sb 5p": 5, "La 4f": 4, "La 5d": 3, "the rest": 3}, "shares_of_the_lowest_empty_state_percent": {"Sb 5p": 45, "La 5d": 22, "S 3p": 13, "La 4f": 4, "Sb 5s": 2, "the rest": 14}}, "structure": {"cell": {"a": 7.821, "b": 4.18, "c": 14.53}, "sites": [["La", "4c", 0.0806, 0.25, 0.1468], ["Sb", "4c", 0.3846, 0.25, 0.9238], ["S", "4c", 0.1812, 0.25, 0.7982], ["S", "4c", 0.3257, 0.25, 0.512], ["S", "4c", 0.4689, 0.25, 0.1563]], "relaxed_in": "r²SCAN", "starting_structure": "a calculated one from the Alexandria database"}, "ground_state": {"method": "r²SCAN", "program": "our DFT code", "energy_above_hull_meV_per_atom": 41, "magnetic_order": "none"}, "notes_on_the_results": {"notes": ["Part of La 5d lies far down, among the s bands, which pull its lower mark down to −12.3 eV, and can pull its centre too, which comes out at −3.76 eV, so neither is given as a value.", "Part of Sb 5p lies far down, among the s bands, which pull its lower mark down to −12.3 eV, and can pull its centre too, which comes out at −4.63 eV, so neither is given as a value."]}, "run_times": {"this_property": ["Our DFT code, r²SCAN single point with density of states (20 atoms, 72 k-points, 364-point k-mesh for the density of states): 43 s on 16 vCPUs (AMD EPYC)."]}}